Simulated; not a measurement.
{"formula": "LaPdSn", "space_group": "Pnma", "property": "orbital make-up of the electronic states", "method": {"name": "r²SCAN, with Löwdin's projections of the states", "program": "our DFT code", "known_error": "In our tests on 61 crystals, our DFT code and VASP agreed within 0.05 eV on a centre and 1 point on a share nine times in ten, but another choice of orbitals often changes a share by 10 to 60% of itself, and typically moves a centre by 0.1 eV, or by 0.3 for an early metal's d and 0.7 for a metal's p."}, "notes": ["Our DFT code projects the states on free atoms' orbitals, made orthogonal by Löwdin's method, and our own script averages over energy, so counts and shares are approximate.", "A shell's centre is the mean energy of the middle 80% of its filled states, over all its element's atoms, and its marks are the means around their 10% and 90% points. Its count includes its share of the bonds, so a formally empty shell has one too.", "Energies are from the Fermi level, and states are counted down to −12 eV, or −17 for La 5d, Sn 5s and Sn 5p. A shell may have gaps between its marks, so its centre is a mean and needn't be a level. Weight in a distant band can pull a mark far out, and the centre too.", "Densities of states are of both spins, and are converged to about 5%, except beside narrow peaks and in dips. Those at the Fermi level are averaged over about 0.1 eV, so beside a steep edge they take in its tail.", "The rest of the states lies in shells that aren't named, such as most elements' outer s, or in no orbital, as between the atoms. Most metals' empty p shells aren't projected on, so their neighbours' counts and shares take in part of that weight.", "The d shell of La is wide enough to take in part of the neighbours' states, so its weight in the filled states and at the Fermi level can be too high.", "The f shell of La is empty in the free atom, so its count is mixed in from other states, and its weight in the filled states and at the Fermi level depends much on the projection.", "These states are calculated without spin–orbit coupling, which would split Sn 5p.", "The remaining notes are on the crystal's structure and ground state.", "A real form can lie above another if it is made at high pressure or temperature. DFT can also misrank two forms, as r²SCAN puts rutile above anatase, and hcp Co above bcc."], "structure": {"cell": {"a": 7.71, "b": 4.776, "c": 8.008}, "sites": [["La", "4c", 0.0157, 0.25, 0.2013], ["Pd", "4c", 0.3026, 0.25, 0.9159], ["Sn", "4c", 0.1861, 0.25, 0.5879]], "relaxed_in": "r²SCAN", "starting_structure": "a calculated one from the Materials Project"}, "values": {"filled_shells": {"La 5d": {"electrons_per_atom": 2.1, "centre_eV": -2.13, "lower_mark_eV": -6.1, "upper_mark_eV": -0.2}, "La 4f": {"electrons_per_atom": 0.2, "centre_eV": -1.55, "lower_mark_eV": -4.1, "upper_mark_eV": -0.1}, "Pd 4d": {"electrons_per_atom": 9.3, "centre_eV": -3.03, "lower_mark_eV": -3.8, "upper_mark_eV": -1.9}, "Sn 5s": {"electrons_per_atom": 1.3, "centre_eV": -7.38, "lower_mark_eV": -8.1, "upper_mark_eV": -3.6}, "Sn 5p": {"electrons_per_atom": 2.8, "centre_eV": -2.13, "lower_mark_eV": -4.1, "upper_mark_eV": -0.3}}, "states_at_the_fermi_level_per_eV_per_atom": 0.8, "mean_states_per_eV_per_atom_in_ranges_from_the_fermi_level": {"−1.5 to 0 eV": 0.71, "−0.3 to 0 eV": 0.89, "0 to 0.3 eV": 0.56, "0 to 1.5 eV": 0.56}, "shares_at_the_fermi_level_percent": {"Sn 5p": 37, "La 5d": 35, "Pd 4d": 15, "La 4f": 5, "Sn 5s": 2, "the rest": 6}, "states_at_the_fermi_level_per_eV_per_atom_of_its_element": {"La 5d": 0.84, "La 4f": 0.11, "Pd 4d": 0.36, "Sn 5s": 0.038, "Sn 5p": 0.89}}, "ground_state": {"method": "r²SCAN", "program": "our DFT code", "energy_above_hull_meV_per_atom": 14, "magnetic_order": "none"}, "notes_on_the_results": {"notes": ["Within 1.5 eV of the Fermi level the density of states, per eV and atom and averaged over about 0.1 eV, is highest (1.02) at +1.05 eV. Within 1.5 eV of the Fermi level it is lowest (0.25) at +0.65 eV.", "The remaining notes are on the crystal's structure and ground state.", "The crystal lies 14 meV per atom above another structure of this formula, one from the Materials Project in space group P-62m."]}, "run_times": {"this_property": ["Our DFT code, r²SCAN single point with density of states (12 atoms, 200 k-points, 1,008-point k-mesh for the density of states): 39 s on 16 vCPUs (AMD EPYC)."]}}